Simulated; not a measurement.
{"material": "amorphous Sb₃₃As₁₉Te₄₈", "family": "selector and phase-change alloys", "design": {"base": "Te", "second": "Sb", "second_percent": 33, "third": "As", "third_percent": 19, "fourth": null, "fourth_percent": 0}, "nominal_atomic_percent": {"As": 19.0, "Sb": 33.0, "Te": 48.0}, "method": "One cell of this glass, which learned potentials quenched from the melt and DFT then relaxed. One cell's values scatter about the glass's. The melts were cooled under a load, which was chosen to bring six trial glasses near their measured densities. So fast a quench leaves more disorder than a real glass has, and the composition may really crystallise or unmix. The cells were relaxed in r²SCAN+rVV10 at one k-point, without spin, first by VASP and then more tightly by our DFT code, which moved this cell's atoms by up to 0.93 Å. The density, the neighbours, the spectrum and HSE06's levels are our DFT code's, of the cells as it left them. The moduli, the formation energy and any dielectric constant are VASP's, of the cells as VASP had left them. A cell counts as relaxed if no force is over 0.15 eV/Å. A learned potential proposes how the ions follow a strain or a field, and directions in which it slides are pinned. That can leave one cell's modulus a fifth too high. The moduli are Voigt's averages, an upper bound. Neighbours are counted within 0.4 Å of the sum of their covalent radii but not across four-membered rings, and their means are over the atoms. The mean bond length averages each kind of bond's median. The formation energy is from the elements' crystals and molecules, whose runs had their own cutoff and k-meshes, with no correction. The electrons' responses are plain r²SCAN's. The spectrum is our DFT code's, of independent electrons on a 2×2×2 mesh, with the empty bands raised by HSE06's shift. Tauc's line is fitted where α is 100,000 to 400,000 per cm. The index is at 1550 nm, from that spectrum alone. The index leaves out the defects' absorption, below the Tauc gap or under 0.25 eV in r²SCAN. From that cut up to the foot of the range of Tauc's fit, or to 0.2 eV above the cut if that is higher, ε₂ is capped by a curve of Tauc's form, (1 − cut/E)², which is scaled to meet the spectrum there, so that ε₂ falls to zero with no step. That shape is a choice. The cut, and the share of ε₂ that the cap keeps, are the whole glass's. A nearly gapless cell's index can be a fifth from the others'. In plain r²SCAN this cell's gap is 0.62 eV at Γ, but 0.47 eV on the spectrum's mesh, so a gap at Γ overstates its band gap.", "check_against_measurements": {"summary": "Against measurements on chalcogenide films and glasses, this method's mean error, and its root-mean-square error in a change, were: density 3% low and 4% (32 cases, and 1 with no value); Young's modulus 14% low and 20% (32 cases); index 7% high and 11% (18 cases); dielectric constant κ 4% high and 24% (8 cases, and 2 with no value); Tauc gap 22% low and 29% (27 cases). Over amorphous materials of all sorts, they were 1% high and 2% for 50 bond lengths, and 1% high and 13% for 53 coordination numbers. Between like materials the Tauc gap did no better than predicting no change. There were too few cases to judge dielectric constant κ. No formation energy or thermal conductivity was compared. The check didn't have the cap on the spectrum, or our DFT code's relaxation, spectra and levels, so the errors with those are untested.", "properties": {"density": {"bar": "met", "least_change_taken_as_resolved": "10%"}, "Young's modulus": {"bar": "missed, with an error in a change of 20%, against a bar of 13% and 44% for predicting no change", "least_change_taken_as_resolved": "22%"}, "refractive index": {"bar": "missed, with an error in a change of 11%, against a bar of 3.5% and 22% for predicting no change", "least_change_taken_as_resolved": "13%"}, "mean bond length": {"bar": "missed, with an error in a change of 2.7% among films, against a bar of 2% and 22% for predicting no change", "least_change_taken_as_resolved": "4%"}, "mean coordination number": {"bar": "missed, with an error in a change of 13% (15% among films), against a bar of 10% and 69% for predicting no change", "least_change_taken_as_resolved": "17%"}}, "failed": {"Tauc gap, between like materials": "an error in a change of 29%, against a bar of 9% and 24% for predicting no change"}}, "atoms_in_the_cell": {"As": 19, "Sb": 33, "Te": 48}, "density_g_per_cm3": 5.681, "youngs_modulus_gpa": null, "mean_coordination": 2.68, "mean_bond_length_angstrom": 2.792, "formation_energy_ev_per_atom": 0.043, "refractive_index": 4.778, "tauc_gap_ev": 0.703, "bulk_modulus_gpa": null, "shear_modulus_gpa": null, "hse06_gap_between_levels_at_gamma_ev": 0.856, "failures": ["It gave no response to a field. The electrons didn't reach self-consistency."], "structure_from_the_learned_potential": {"cubic_cell_side_angstrom": 14.819, "positions_angstrom": {"As": [[3.706, 9.65, 4.495], [10.993, 0.214, 5.323], [7.941, 2.459, 10.191], [7.538, 6.621, 5.861], [11.235, 7.861, 11.907], [1.66, 12.702, 9.975], [3.564, 11.522, 2.918], [8.107, 0.244, 3.273], [2.566, 10.769, 0.79], [1.563, 11.608, 12.202], [8.81, 8.784, 8.561], [4.141, 7.354, 0.891], [8.586, 5.845, 2.555], [13.829, 2.341, 1.784], [10.207, 6.409, 0.731], [9.716, 7.646, 6.566], [11.07, 2.473, 4.081], [8.623, 2.484, 4.112], [8.278, 3.47, 1.906]], "Sb": [[11.366, 5.371, 12.965], [2.371, 0.468, 7.279], [4.756, 9.712, 14.393], [13.677, 10.606, 1.722], [7.959, 11.442, 12.146], [9.742, 9.06, 0.725], [9.521, 9.661, 4.783], [5.584, 3.431, 1.797], [11.462, 5.711, 8.163], [2.305, 3.337, 0.213], [12.673, 1.313, 7.215], [8.528, 13.928, 5.67], [10.391, 14.205, 9.849], [4.543, 5.221, 8.474], [6.053, 2.831, 5.613], [12.486, 12.795, 5.025], [13.724, 7.473, 10.897], [2.297, 13.819, 14.725], [14.419, 3.047, 14.079], [11.858, 11.894, 12.993], [12.183, 9.207, 14.069], [6.347, 8.369, 7.581], [5.061, 12.432, 7.821], [0.224, 14.712, 11.087], [5.382, 8.156, 3.091], [1.831, 3.919, 11.121], [1.158, 8.854, 4.474], [8.948, 0.625, 13.551], [12.439, 6.057, 2.223], [0.486, 3.375, 3.927], [3.322, 8.52, 9.652], [5.591, 4.532, 12.634], [14.207, 14.488, 2.365]], "Te": [[10.278, 2.369, 8.993], [2.49, 0.938, 12.579], [2.41, 9.048, 12.299], [11.263, 2.545, 1.401], [2.52, 12.066, 6.515], [10.56, 5.511, 4.333], [1.261, 8.576, 1.335], [12.523, 8.655, 3.471], [10.923, 11.148, 6.676], [2.839, 5.57, 13.224], [8.564, 3.727, 12.418], [6.194, 11.092, 1.872], [13.935, 5.865, 14.171], [4.702, 5.983, 4.786], [1.001, 9.919, 7.392], [4.452, 2.981, 10.223], [1.9, 6.27, 5.552], [0.626, 1.869, 9.018], [10.58, 11.174, 10.583], [6.393, 6.04, 0.251], [11.472, 0.446, 12.227], [5.469, 10.613, 9.897], [5.595, 1.938, 14.223], [14.258, 13.703, 14.457], [5.521, 0.668, 3.36], [7.938, 8.808, 13.283], [1.696, 5.273, 2.171], [6.825, 0.713, 7.305], [7.502, 4.613, 7.542], [13.852, 5.137, 5.606], [14.771, 0.578, 5.414], [0.637, 11.876, 3.641], [5.576, 6.959, 10.659], [14.041, 10.97, 11.137], [6.888, 10.404, 5.687], [9.145, 12.574, 14.433], [12.905, 13.672, 8.581], [9.247, 6.558, 9.853], [1.654, 5.93, 9.131], [11.386, 12.442, 2.463], [12.968, 4.672, 10.48], [12.925, 8.143, 8.268], [7.334, 0.053, 11.284], [3.889, 14.192, 9.746], [5.141, 12.472, 12.832], [3.259, 3.096, 6.378], [5.573, 13.641, 0.536], [2.101, 0.712, 2.245]]}}, "structure_relaxed_by_dft": {"cubic_cell_side_angstrom": 15.009, "positions_angstrom": {"As": [[3.759, 9.634, 4.644], [11.154, 0.264, 5.374], [8.048, 2.362, 9.785], [7.819, 6.724, 6.011], [11.248, 7.989, 12.103], [1.565, 12.832, 10.225], [3.43, 11.647, 3.269], [8.109, 0.456, 3.014], [2.666, 10.994, 1.02], [1.278, 11.634, 12.413], [8.951, 8.997, 8.686], [4.18, 7.59, 0.901], [8.787, 6.108, 2.515], [13.631, 2.624, 1.505], [10.579, 7.051, 1.074], [9.935, 7.837, 6.701], [11.241, 2.112, 3.701], [8.854, 2.642, 3.887], [8.543, 3.75, 1.697]], "Sb": [[10.962, 5.824, 13.704], [2.428, 0.186, 7.454], [4.826, 9.948, 14.688], [13.593, 10.674, 1.734], [7.992, 11.726, 12.276], [9.631, 9.523, 0.598], [9.653, 9.821, 4.915], [5.84, 3.804, 1.674], [11.688, 5.812, 8.386], [1.982, 3.285, 0.109], [13.225, 1.368, 7.219], [8.736, 14.086, 5.254], [10.521, 14.458, 9.695], [4.835, 5.364, 8.782], [6.225, 2.672, 5.681], [12.597, 13.024, 4.877], [13.762, 7.283, 11.271], [2.206, 13.671, 14.846], [14.324, 3.065, 13.989], [11.968, 12.24, 12.985], [12.178, 9.657, 14.311], [6.528, 8.475, 7.653], [5.175, 12.511, 8.311], [0.1, 14.915, 11.211], [5.46, 8.331, 3.108], [1.932, 4.027, 11.221], [1.162, 8.917, 4.521], [8.947, 0.772, 13.362], [12.903, 6.1, 3.008], [1.324, 3.994, 4.43], [3.325, 8.608, 9.891], [5.733, 4.414, 12.805], [14.356, 0.143, 2.228]], "Te": [[10.382, 2.381, 8.616], [2.27, 0.972, 12.838], [2.368, 9.235, 12.532], [11.368, 1.304, 1.187], [2.712, 11.931, 6.929], [10.528, 5.51, 4.452], [1.299, 8.798, 1.38], [12.782, 8.825, 3.823], [11.12, 11.439, 6.697], [2.812, 5.492, 13.487], [8.584, 3.645, 12.035], [6.401, 11.184, 1.886], [13.714, 5.822, 14.354], [5.05, 5.893, 4.606], [1.034, 9.744, 7.603], [4.56, 3.034, 10.429], [2.558, 6.242, 5.683], [0.716, 1.786, 9.117], [10.629, 11.512, 10.611], [6.499, 6.258, 0.18], [11.49, 0.615, 12.086], [5.708, 10.588, 10.23], [5.57, 2.058, 14.46], [14.342, 13.664, 14.803], [5.568, 0.911, 3.386], [7.975, 9.044, 13.337], [1.174, 5.362, 2.004], [7.041, 0.342, 7.12], [7.576, 4.765, 7.835], [13.921, 4.955, 5.516], [0.182, 0.593, 5.388], [0.83, 11.794, 4.035], [5.552, 7.064, 11.001], [14.101, 11.073, 11.12], [7.106, 10.682, 6.022], [9.334, 12.917, 14.482], [13.123, 13.91, 8.592], [9.561, 6.837, 10.126], [1.669, 6.139, 9.384], [11.302, 12.325, 2.5], [12.906, 4.625, 10.641], [13.148, 8.238, 8.623], [7.504, 0.002, 11.054], [3.818, 14.322, 10.088], [5.306, 12.911, 13.115], [3.642, 2.787, 6.797], [5.602, 13.663, 0.752], [2.169, 0.207, 2.222]]}}, "structure_as_vasp_had_left_it": {"cubic_cell_side_angstrom": 15.019, "positions_angstrom": {"As": [[3.759, 9.66, 4.644], [11.214, 0.23, 5.123], [8.02, 2.34, 9.862], [7.832, 6.645, 5.969], [11.282, 7.958, 12.131], [1.556, 12.862, 10.229], [3.435, 11.669, 3.261], [8.123, 0.408, 3.096], [2.712, 11.029, 0.995], [1.293, 11.638, 12.412], [8.99, 8.929, 8.625], [4.155, 7.644, 0.879], [8.792, 6.08, 2.518], [13.832, 2.556, 1.679], [10.593, 6.973, 1.043], [9.965, 7.768, 6.64], [11.156, 2.544, 3.746], [8.714, 2.627, 3.968], [8.338, 3.721, 1.79]], "Sb": [[11.02, 5.744, 13.684], [2.311, 0.222, 7.502], [4.881, 9.987, 14.664], [13.685, 10.707, 1.672], [8.035, 11.684, 12.291], [9.663, 9.468, 0.614], [9.664, 9.767, 4.87], [5.648, 3.791, 1.736], [11.736, 5.763, 8.404], [2.063, 3.373, 0.156], [12.858, 1.307, 7.031], [8.782, 14.101, 5.389], [10.511, 14.471, 9.759], [4.739, 5.312, 8.758], [6.185, 2.716, 5.757], [12.648, 12.942, 4.946], [13.802, 7.296, 11.284], [2.252, 13.681, 14.911], [14.41, 3.012, 14.122], [12.009, 12.194, 12.963], [12.197, 9.61, 14.302], [6.549, 8.41, 7.599], [5.146, 12.517, 8.235], [0.14, 14.962, 11.282], [5.461, 8.373, 3.082], [1.904, 3.927, 11.228], [1.159, 8.913, 4.537], [9.009, 0.737, 13.435], [13.024, 6.137, 2.927], [1.33, 4.02, 4.405], [3.408, 8.619, 9.897], [5.707, 4.435, 12.835], [14.309, 15.005, 2.306]], "Te": [[10.395, 2.362, 8.718], [2.301, 0.995, 12.889], [2.437, 9.255, 12.525], [11.298, 2.236, 1.131], [2.642, 11.973, 6.892], [10.625, 5.418, 4.378], [1.304, 8.853, 1.292], [12.8, 8.844, 3.761], [11.098, 11.367, 6.699], [2.822, 5.526, 13.459], [8.593, 3.625, 12.1], [6.388, 11.24, 1.907], [13.766, 5.772, 14.391], [5.069, 5.906, 4.574], [1.012, 9.742, 7.516], [4.548, 3.007, 10.46], [2.589, 6.254, 5.696], [0.625, 1.805, 9.17], [10.616, 11.477, 10.607], [6.448, 6.236, 0.243], [11.543, 0.57, 12.154], [5.767, 10.587, 10.144], [5.565, 2.071, 14.477], [14.379, 13.554, 14.83], [5.562, 0.856, 3.433], [7.991, 8.992, 13.37], [1.287, 5.504, 2.013], [7.066, 0.395, 7.208], [7.581, 4.708, 7.818], [13.978, 5.071, 5.5], [0.093, 0.753, 5.381], [0.793, 11.79, 3.981], [5.6, 7.048, 10.942], [14.142, 11.028, 11.105], [7.119, 10.634, 5.971], [9.367, 12.865, 14.509], [13.055, 13.936, 8.536], [9.584, 6.78, 10.1], [1.731, 6.086, 9.379], [11.4, 12.395, 2.486], [12.96, 4.617, 10.684], [13.176, 8.207, 8.622], [7.487, 15.011, 11.155], [3.832, 14.319, 10.053], [5.297, 12.906, 13.098], [3.555, 2.797, 6.83], [5.582, 13.719, 0.715], [2.092, 0.254, 2.267]]}}, "notes_on_the_results": {"why_null": "Values of youngs_modulus_gpa, bulk_modulus_gpa and shear_modulus_gpa that aren't known to be sound are left out."}, "run_times": ["melt and quench on a learned NEP in LAMMPS, and an anneal on PET-MAD-S 1.6, 6 runs (100 atoms): 931 to 1,279 s each on 4 vCPUs (AMD EPYC).", "r²SCAN+rVV10 relaxation in our DFT code, 6 runs (100 atoms): 86 to 245 s each on 8 vCPUs (AMD EPYC).", "r²SCAN optical spectrum and HSE06 levels in our DFT code, 6 runs (100 atoms): 139 to 229 s each on 16 vCPUs (AMD EPYC, Intel Xeon)."]}